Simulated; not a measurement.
{"formula": "Ba2MnNbO6", "space_group": "C2/c", "property": "lattice thermal conductivity", "of": {"temperature_K": 300}, "method": {"name": "the phonons' Boltzmann equation with three-phonon, four-phonon and isotope scattering but none by spins, and wave-like tunnelling between branches, on forces from r²SCAN+U", "program": "The DFT code, phono3py 4.13 and FourPhonon 1.3, with our own scripts for the force constants", "known_error": "In our test of r²SCAN near 300 K on 44 crystals that are bonded in three dimensions, it lay typically 13% above single crystals' measured values and 50% above polycrystals', and one in ten was off by a factor of 2. None of those was a metal or a magnet, or held hydrogen."}, "notes": ["The crystal is taken as perfectly ordered, and any mixing of its elements on one kind of site, as in a solid solution, would usually lower the conductivity, and greatly if their masses differ widely.", "The conductivity is a mean over directions, for the perfect lattice as it is at 0 K, whether or not that survives to this temperature.", "The force constants were fitted to the forces in 36 randomly displaced supercells, with Born charges found by perturbation theory with PBEsol+U, on the crystal as relaxed in that, with a U of 3.9 eV on Mn.", "The forces are those of the antiferromagnetic state that was calculated, at 0 K. Heat that the spins carry is left out, and so is their scattering of phonons. That scattering would lower the lattice's part, above all where the spins are disordered. In our test at 300 K, MnF₂, MnO and MnTe, and NiO and Fe₂O₃ with a U, came out at 0.7 to 1.4 times their measured conductivities, but Cr₂O₃ at 3.4 times.", "The strongest bonds set the cubic forces' share, which says little of a loosely held atom.", "The carriers' medians are weighted by the heat that each mode carries, and that of the free path needn't be the product of the other two. These medians follow whichever modes still carry the heat, so more scattering can raise them.", "Branches are counted from the lowest at each wavevector.", "The phonons' mesh has 350 wavevectors, and a listed mode's share of the heat is that of all its equivalent wavevectors together. The modes nearest Γ also stand for the longer waves that the mesh misses, so their shares, and those of the lowest frequencies, depend on the mesh.", "Tunnelling between branches is in the conductivity, and is left out of the shares of the heat and of the medians.", "The heat capacity and the diffusivity too are the vibrations' alone.", "Wavevectors q are in the reciprocal axes of the conventional cell.", "The remaining notes are on the crystal's structure and ground state.", "In our tests on oxides, the gap in r²SCAN with a U missed measured ones by 0.5 eV on average, and was about as often too wide as too narrow.", "r²SCAN+U can choose the wrong magnetic order, or give one to a crystal that really has none."], "structure": {"cell": {"a": 9.834, "b": 5.824, "c": 9.861, "beta": 107.78}, "sites": [["Ba", "8f", 0.1249, 0.2418, 0.6254], ["Mn", "4c", 0.25, 0.25, 0], ["Nb", "4e", 0, 0.2624, 0.25], ["O", "8f", 0.1185, 0.0354, 0.3701], ["O", "8f", 0.1264, 0.2673, 0.1236], ["O", "8f", 0.1266, 0.4787, 0.873]], "relaxed_in": "r²SCAN+U (U = 1.7 eV on Mn)", "starting_structure": "a calculated one from the Materials Project"}, "values": {"conductivity_W_per_m_K": 5.6, "conductivity_by_axis_W_per_m_K": {"a": 6.1, "b": 5.1, "c": 5.8}, "principal_conductivities_W_per_m_K": [5.1, 5.5, 6.2], "isotopically_pure_conductivity_W_per_m_K": 5.6, "conductivity_in_100_nm_grains_W_per_m_K": 3.6, "conductivity_by_axis_within_one_100_nm_grain_W_per_m_K": {"a": 4.0, "b": 3.3, "c": 3.7}, "frequency_below_which_heat_is_carried_in_100_nm_grains_cm-1": {"50%": 73, "90%": 257}, "percent_of_heat_by_the_lowest_three_branches_in_100_nm_grains": 55, "lattice_thermal_diffusivity_mm2_per_s": 2.2, "isochoric_heat_capacity_MJ_per_m3_K": 2.52, "heat_carriers": {"median_free_path_nm": 58, "median_speed_km_per_s": 3.2, "median_lifetime_ps": 16, "percent_of_heat_capacity_that_carries_half_the_heat": 0.45}, "frequency_below_which_heat_is_carried_cm-1": {"50%": 59, "90%": 207}, "percent_of_heat_by_frequency_cm-1": {"0 to 50": 40, "50 to 100": 37, "100 to 150": 5, "150 to 200": 7, "200 to 250": 4, "250 to 300": 2, "300 to 350": 2, "over 350": 3}, "percent_of_heat_by_branch": {"1": 19, "2": 27, "3": 25, "4": 3, "5": 3, "6": 1, "7 to 60": 23}, "modes_that_carry_the_most_heat": [{"branch": 3, "at": "q = (0, 0, 1/5)", "equivalent_wavevectors": 2, "frequency_cm-1": 47, "speed_km_per_s": 6.3, "lifetime_ps": 41, "percent_of_heat": 4.7}, {"branch": 3, "at": "q = (1/5, 0, 0)", "equivalent_wavevectors": 2, "frequency_cm-1": 46, "speed_km_per_s": 6.3, "lifetime_ps": 40, "percent_of_heat": 4.5}, {"branch": 3, "at": "q = (0, 1/7, 0)", "equivalent_wavevectors": 2, "frequency_cm-1": 50, "speed_km_per_s": 5.8, "lifetime_ps": 29, "percent_of_heat": 3.5}, {"branch": 2, "at": "q = (0, 1/7, 0)", "equivalent_wavevectors": 2, "frequency_cm-1": 32, "speed_km_per_s": 3.7, "lifetime_ps": 57, "percent_of_heat": 2.9}, {"branch": 3, "at": "q = (1/5, 1/7, 0)", "equivalent_wavevectors": 4, "frequency_cm-1": 65, "speed_km_per_s": 5.6, "lifetime_ps": 16, "percent_of_heat": 2.8}, {"branch": 3, "at": "q = (0, 1/7, 1/5)", "equivalent_wavevectors": 4, "frequency_cm-1": 64, "speed_km_per_s": 5.5, "lifetime_ps": 16, "percent_of_heat": 2.7}, {"branch": 2, "at": "q = (0, 1/7, 1/5)", "equivalent_wavevectors": 4, "frequency_cm-1": 41, "speed_km_per_s": 3.5, "lifetime_ps": 34, "percent_of_heat": 2.3}, {"branch": 2, "at": "q = (1/5, 0, −1/5)", "equivalent_wavevectors": 2, "frequency_cm-1": 33, "speed_km_per_s": 3.8, "lifetime_ps": 54, "percent_of_heat": 2.3}], "heat_capacity_weighted_anharmonic_linewidth_percent_of_frequency": 1.9, "cubic_forces_at_classical_thermal_displacements_percent_of_harmonic": 15, "four_phonon_percent_of_heat_carrying_phonons_scattering": 4, "tunnelling_percent_of_conductivity": 9}, "ground_state": {"method": "r²SCAN+U", "program": "dft", "energy_above_hull_meV_per_atom": 2, "magnetic_order": "antiferromagnetic"}, "notes_on_the_results": {"notes": ["The direction of the lowest principal value lies along b.", "The conductivity would be 4% higher without four-phonon scattering, and unchanged in the relaxation-time approximation.", "Our own correction for the longest sound waves, which phono3py's mesh samples poorly, gives 17% of the conductivity.", "The grains' walls are taken to scatter every phonon. The conductivity in grains includes 0.50 W/(m K) of tunnelling, which was calculated again with the walls' scattering added to the modes' widths. The values by axis within one grain include tunnelling.", "Tunnelling isn't calculated again for the mean values without four-phonon scattering and with one isotope of each element, but is held at 0.50 W/(m K).", "By the fitted force constants, the lowest optical mode at Γ is 83 cm⁻¹, moving the atoms mostly along b, with 80% of its kinetic energy on Ba and 13% on Nb; and the lowest mode of the waves that double the cell, at q = (0, 0, 1/2), is 55 cm⁻¹, moving the atoms mostly along b, with 64% of its kinetic energy on Ba, 15% on Nb and 13% on O. A mode can be low because its atoms are heavy, so these shares needn't show which atom is held most loosely.", "A separate calculation of its harmonic spectrum, by frozen waves, found no imaginary mode at its own wavevectors."]}, "run_times": {"this_property": ["Drawing of randomly displaced supercells: 3 s on 4 vCPUs (Intel Xeon).", "r²SCAN+U single point, 40 runs (spin-polarised): from 64 s (160 atoms, 4 k-points) to 7.8 min (200 atoms, 2×2×2 k-mesh) on 16 vCPUs, summing to 92 min.", "PBEsol+U single point, 2 runs (40 atoms, 16 k-points, spin-polarised): 46 to 75 s each on 4 vCPUs (Intel Xeon).", "PBEsol+U single point (40 atoms, 80 k-points, spin-polarised): 17 s on 16 vCPUs (AMD EPYC).", "PBEsol+U search for the lowest filling of the orbitals (40 atoms, 9 k-points, spin-polarised, light settings): 31 s on 4 vCPUs (Intel Xeon).", "PBEsol+U relaxation (40 atoms, 16 k-points, spin-polarised, 7 steps): 34 s on 16 vCPUs (Intel Xeon).", "PBEsol+U single point with band energies, 2 runs (40 atoms, 80 k-points, spin-polarised): 38 s (bands at 45 k-points) and 45 s (bands at 73 k-points) on 16 vCPUs (AMD EPYC).", "PBEsol+U DFPT permittivity and Born charges with their ground state (40 atoms, 48 k-points, further k-points of its own for the field's response, spin-polarised): 1.7 min on 16 vCPUs (AMD EPYC).", "phono3py and FourPhonon, phonon Boltzmann transport with three-phonon scattering and randomly sampled four-phonon processes, after a fit of force constants to given forces (20 atoms, 350 three-phonon q-points): 6.7 min on 16 vCPUs (Intel Xeon).", "Together these used 28 vCPU-hours."]}}